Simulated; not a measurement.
{"material": "β-Ga₂O₃/β-Al₀.₇₅Ga₁.₂₅O₃ on β-AlGaO₃(001)", "family": "junctions of β-Ga₂O₃'s alloys", "design": {"substrate": "beta-AlGaO3", "face": "001", "first": "beta-Ga2O3", "second": "beta-Al0.75Ga1.25O3"}, "junction": "β-Ga₂O₃/β-Al₀.₇₅Ga₁.₂₅O₃ on β-AlGaO₃(001)", "structure": "β-gallia", "substrate": "β-AlGaO₃", "face": "(001)", "method": {"program": "dft", "version": "0.2.0 for most permittivities and relaxations of superlattices", "settings": "PAW at 520 eV. Each layer is relaxed in r²SCAN as a strained bulk crystal. Its band edges are those of a dielectric-dependent hybrid, which is PBE0 with its share of exact exchange set once to the inverse of the layer's electronic permittivity in r²SCAN. r²SCAN adds the shifts from a finer k-mesh and from spin–orbit coupling. The potentials at the atoms of an r²SCAN superlattice line up the two layers, whose middles are held while the interfaces relax, and the barriers are the mean of its two interfaces'."}, "check_against_measurements": {"summary": "The barrier for electrons was compared with 10 measured junctions of β-(Al,Ga)₂O₃ on β-Ga₂O₃ (Bhuiyan et al., 2020, 2021 and 2023; Wakabayashi et al., 2018), each a valence offset from photoemission plus measured gaps, with up to 52% Al, which was rounded to eighths. Its mean error was 0.07 eV in a value and 0.12 eV in a change between two junctions, but nine of the ten come from one laboratory and are uncertain by 0.15 to 0.2 eV, and four are on (100), which isn't offered here since its calculated value depends by up to 0.2 eV on where the alloy's cell is cut. The barrier for holes, on which the type of alignment rests, failed its check, and the face's effect, alloys with In or more Al, other substrates and the gaps are unchecked.", "properties": {"barrier for electrons": {"bar": "met", "least_change_taken_as_resolved": "0.2 eV"}}, "failed": {"barrier for holes": "an error in a change of 0.133 eV, against a bar of 0.06 and 0.125 for predicting no change"}}, "warnings": "An alloy is one small ordered cell, the interfaces are undoped, and the atoms don't vibrate. Whether a layer could be grown, or would relax its strain, separate or take another structure, is untested.", "definitions": "The barrier for electrons is the second layer's conduction edge less the first's, and that for holes is the first's valence edge less the second's. Of the four methods, the last is the result, and the only one that the check against measurements speaks of. The substrate only sets the lattice in the plane. Strain is positive under tension, against a lattice that in an alloy is interpolated linearly between calculated ones.", "barriers_from_the_first_layer_into_the_second_eV": {"r²SCAN": {"electrons": 0.64, "holes": -0.136}, "HSE06": {"electrons": 0.612, "holes": -0.128}, "dielectric-dependent hybrid": {"electrons": 0.709, "holes": 0.03}, "that hybrid with spin–orbit coupling": {"electrons": 0.709, "holes": 0.029}}, "calculated_alignment": "between straddling and staggered, as one barrier is under 0.1 eV", "layers": [{"material": "β-Ga₂O₃", "is_an_ordered_model_of_an_alloy": false, "strains_along_the_cell_vectors_in_the_plane_percent": [-1.82, -2.14], "principal_strains_in_the_plane_percent": [-2.14, -1.82], "strain_along_the_growth_percent": 1.33, "mean_bonds_A": {"Ga–O": 1.98, "Ga–O in tetrahedra": 1.835}, "electronic_permittivity_r2scan": 3.76, "share_of_exact_exchange": 0.266, "orbitals_of_the_edges_r2scan": {"valence": {"O 2p": 0.986, "Ga 3d": 0.008}, "conduction": {"O 2s": 0.324, "O 2p": 0.01, "Ga 4s": 0.647, "Ga 4p": 0.019}}, "gap_eV": {"r²SCAN": 3.206, "HSE06": 4.362, "dielectric-dependent hybrid": 5.255, "that hybrid with spin–orbit coupling": 5.256}, "structure_before_relaxing_A": {"symbols": ["O", "O", "O", "O", "O", "O", "O", "O", "O", "O", "O", "O", "Ga", "Ga", "Ga", "Ga", "Ga", "Ga", "Ga", "Ga"], "cell": [[12.031, 0.0, 0.0], [0.0, 2.974, 0.0], [-1.403359, 0.0, 5.709155]], "positions": [[1.830745, 0.0, 0.628007], [7.846245, 1.487, 0.628007], [5.606713, 0.0, 1.467253], [11.622213, 1.487, 1.467253], [9.336369, 0.0, 2.494901], [3.320869, 1.487, 2.494901], [1.291272, 0.0, 3.214254], [7.306772, 1.487, 3.214254], [5.020928, 0.0, 4.241902], [-0.994572, 1.487, 4.241902], [8.796895, 0.0, 5.081148], [2.781395, 1.487, 5.081148], [7.499805, 0.0, 1.792675], [1.484305, 1.487, 1.792675], [3.127835, 0.0, 3.91648], [9.143335, 1.487, 3.91648], [10.660521, 0.0, 1.170377], [4.645021, 1.487, 1.170377], [-0.032881, 0.0, 4.538778], [5.982619, 1.487, 4.538778]]}, "structure_after_relaxing_A": {"symbols": ["O", "O", "O", "O", "O", "O", "O", "O", "O", "O", "O", "O", "Ga", "Ga", "Ga", "Ga", "Ga", "Ga", "Ga", "Ga"], "cell": [[12.031, 0.0, 0.0], [0.0, 2.974, 0.0], [-1.382557, 0.0, 5.715948]], "positions": [[1.880016, -0.0, 0.640642], [7.895516, 1.487, 0.640642], [5.603981, -0.0, 1.435672], [11.619481, 1.487, 1.435672], [9.356822, -0.0, 2.511267], [3.341322, 1.487, 2.511267], [1.29162, -0.0, 3.204681], [7.30712, 1.487, 3.204681], [5.044462, -0.0, 4.280275], [-0.971038, 1.487, 4.280275], [8.768426, -0.0, 5.075306], [2.752926, 1.487, 5.075306], [7.479839, -0.0, 1.81249], [1.464339, 1.487, 1.81249], [3.168603, -0.0, 3.903458], [9.184103, 1.487, 3.903458], [10.606939, -0.0, 1.134264], [4.591439, 1.487, 1.134264], [0.041503, 0.0, 4.581683], [6.057003, 1.487, 4.581683]]}}, {"material": "β-Al₀.₇₅Ga₁.₂₅O₃", "is_an_ordered_model_of_an_alloy": true, "strains_along_the_cell_vectors_in_the_plane_percent": [-0.46, -0.57], "principal_strains_in_the_plane_percent": [-0.57, -0.46], "strain_along_the_growth_percent": 0.17, "mean_bonds_A": {"Al–O": 1.93, "Ga–O": 1.983, "Ga–O in tetrahedra": 1.84}, "electronic_permittivity_r2scan": 3.44, "share_of_exact_exchange": 0.29, "orbitals_of_the_edges_r2scan": {"valence": {"O 2p": 0.98, "Ga 4p": 0.008}, "conduction": {"O 2s": 0.309, "O 2p": 0.053, "Al 3s": 0.129, "Ga 4s": 0.495, "Ga 4p": 0.012}}, "gap_eV": {"r²SCAN": 3.711, "HSE06": 4.846, "dielectric-dependent hybrid": 5.993, "that hybrid with spin–orbit coupling": 5.994}, "structure_before_relaxing_A": {"symbols": ["O", "O", "O", "O", "O", "O", "O", "O", "O", "O", "O", "O", "Al", "Al", "Al", "Ga", "Ga", "Ga", "Ga", "Ga"], "cell": [[12.031, 0.0, 0.0], [0.0, 2.974, 0.0], [-1.382678, 0.0, 5.587144]], "positions": [[1.83302, 0.0, 0.614586], [7.84852, 1.487, 0.614586], [5.612028, 0.0, 1.435896], [11.627528, 1.487, 1.435896], [9.345407, 0.0, 2.441582], [3.329907, 1.487, 2.441582], [1.302915, 0.0, 3.145562], [7.318415, 1.487, 3.145562], [5.036294, 0.0, 4.151248], [-0.979206, 1.487, 4.151248], [8.815301, 0.0, 4.972558], [2.799801, 1.487, 4.972558], [7.506299, 0.0, 1.754363], [1.490799, 1.487, 1.754363], [3.142023, 0.0, 3.832781], [9.157523, 1.487, 3.832781], [10.664761, 0.0, 1.145364], [4.649261, 1.487, 1.145364], [-0.016439, 0.0, 4.441779], [5.999061, 1.487, 4.441779]]}, "structure_after_relaxing_A": {"symbols": ["O", "O", "O", "O", "O", "O", "O", "O", "O", "O", "O", "O", "Al", "Al", "Al", "Ga", "Ga", "Ga", "Ga", "Ga"], "cell": [[12.031, 0.0, 0.0], [0.0, 2.974, 0.0], [-1.403, 0.0, 5.579651]], "positions": [[1.840048, -0.0, 0.675806], [7.796751, 1.487, 0.639458], [5.639546, 0.0, 1.425404], [11.703074, 1.487, 1.455882], [9.294291, -0.0, 2.404518], [3.300584, 1.487, 2.45031], [1.337655, 0.0, 3.130932], [7.278413, 1.487, 3.095529], [4.951289, -0.0, 4.130136], [-0.983044, 1.487, 4.155051], [8.772342, -0.0, 4.98082], [2.783936, 1.487, 4.915155], [7.466563, -0.0, 1.750045], [1.49967, 1.487, 1.789263], [3.138944, 0.0, 3.7985], [9.150913, 1.487, 3.812808], [10.676713, 0.0, 1.159334], [4.618156, 1.487, 1.119122], [0.037066, 0.0, 4.471223], [5.977089, 1.487, 4.437217]]}}], "superlattice": {"thicknesses_A": {"β-Al₀.₇₅Ga₁.₂₅O₃": 13.9, "β-Ga₂O₃": 14.3}, "atoms_held": [1, 4, 7, 10, 13, 16, 19, 21, 23, 25, 26, 28, 31, 34, 37, 39, 41, 44, 46, 48, 51, 53, 54, 56, 58, 60, 63, 66, 69, 72, 75, 78, 80, 82, 85, 88, 91, 93, 95, 98], "structure_before_relaxing_A": {"symbols": ["O", "O", "O", "O", "O", "O", "O", "O", "O", "O", "O", "O", "O", "O", "O", "O", "O", "O", "O", "O", "O", "O", "O", "O", "O", "O", "O", "O", "O", "O", "Al", "Al", "Al", "Al", "Al", "Al", "Al", "Al", "Ga", "Ga", "Ga", "Ga", "Ga", "Ga", "Ga", "Ga", "Ga", "Ga", "Ga", "Ga", "O", "O", "O", "O", "O", "O", "O", "O", "O", "O", "O", "O", "O", "O", "O", "O", "O", "O", "O", "O", "O", "O", "O", "O", "O", "O", "O", "O", "O", "O", "Ga", "Ga", "Ga", "Ga", "Ga", "Ga", "Ga", "Ga", "Ga", "Ga", "Ga", "Ga", "Ga", "Ga", "Ga", "Ga", "Ga", "Ga", "Ga", "Ga"], "cell": [[12.031, 0.0, 0.0], [0.0, 2.974, 0.0], [5.067108, 0.0, 28.238998]], "positions": [[1.840048, 0.0, 0.675806], [12.468048, 0.0, 6.255457], [11.065048, 0.0, 11.835108], [7.796751, 1.487, 0.639458], [6.393751, 1.487, 6.219109], [4.990751, 1.487, 11.79876], [5.639546, 0.0, 1.425404], [4.236546, 0.0, 7.005055], [2.833546, 0.0, 12.584706], [11.703074, 1.487, 1.455882], [10.300074, 1.487, 7.035533], [8.897074, 1.487, 12.615184], [9.294291, 0.0, 2.404518], [7.891291, 0.0, 7.984169], [6.488291, 0.0, 13.56382], [3.300584, 1.487, 2.45031], [1.897584, 1.487, 8.029961], [12.525584, 1.487, 13.609612], [1.337655, 0.0, 3.130932], [11.965655, 0.0, 8.710583], [7.278413, 1.487, 3.095529], [5.875413, 1.487, 8.67518], [4.951289, 0.0, 4.130136], [3.548289, 0.0, 9.709787], [11.047956, 1.487, 4.155051], [9.644956, 1.487, 9.734702], [8.772342, 0.0, 4.98082], [7.369342, 0.0, 10.560471], [2.783936, 1.487, 4.915155], [13.411936, 1.487, 10.494806], [7.466563, 0.0, 1.750045], [6.063563, 0.0, 7.329696], [4.660563, 0.0, 12.909347], [1.49967, 1.487, 1.789263], [12.12767, 1.487, 7.368914], [10.72467, 1.487, 12.948565], [3.138944, 0.0, 3.7985], [1.735944, 0.0, 9.378151], [9.150913, 1.487, 3.812808], [7.747913, 1.487, 9.392459], [10.676713, 0.0, 1.159334], [9.273713, 0.0, 6.738985], [7.870713, 0.0, 12.318636], [4.618156, 1.487, 1.119122], [3.215156, 1.487, 6.698773], [13.843156, 1.487, 12.278424], [12.068066, 0.0, 4.471223], [10.665066, 0.0, 10.050874], [5.977089, 1.487, 4.437217], [4.574089, 1.487, 10.016868], [9.712238, 0.0, 17.447744], [8.329681, 0.0, 23.163692], [3.696738, 1.487, 17.447744], [14.345181, 1.487, 23.163692], [13.436203, 0.0, 18.242774], [12.053646, 0.0, 23.958722], [7.420703, 1.487, 18.242774], [6.038146, 1.487, 23.958722], [5.158044, 0.0, 19.318369], [15.806487, 0.0, 25.034317], [11.173544, 1.487, 19.318369], [9.790987, 1.487, 25.034317], [10.506399, 0.0, 14.295835], [9.123842, 0.0, 20.011783], [7.741285, 0.0, 25.727731], [4.490899, 1.487, 14.295835], [15.139342, 1.487, 20.011783], [13.756785, 1.487, 25.727731], [14.259241, 0.0, 15.371429], [12.876684, 0.0, 21.087377], [11.494127, 0.0, 26.803325], [8.243741, 1.487, 15.371429], [6.861184, 1.487, 21.087377], [5.478627, 1.487, 26.803325], [5.952205, 0.0, 16.16646], [4.569648, 0.0, 21.882408], [15.218091, 0.0, 27.598356], [11.967705, 1.487, 16.16646], [10.585148, 1.487, 21.882408], [9.202591, 1.487, 27.598356], [15.312061, 0.0, 18.619592], [13.929504, 0.0, 24.33554], [9.296561, 1.487, 18.619592], [7.914004, 1.487, 24.33554], [12.383382, 0.0, 14.994612], [11.000825, 0.0, 20.71056], [9.618268, 0.0, 26.426508], [6.367882, 1.487, 14.994612], [4.985325, 1.487, 20.71056], [15.633768, 1.487, 26.426508], [6.408161, 0.0, 17.941366], [5.025604, 0.0, 23.657314], [12.423661, 1.487, 17.941366], [11.041104, 1.487, 23.657314], [9.256282, 0.0, 15.672837], [7.873725, 0.0, 21.388785], [6.491168, 0.0, 27.104733], [3.240782, 1.487, 15.672837], [13.889225, 1.487, 21.388785], [12.506668, 1.487, 27.104733]]}, "structure_after_relaxing_A": {"symbols": ["O", "O", "O", "O", "O", "O", "O", "O", "O", "O", "O", "O", "O", "O", "O", "O", "O", "O", "O", "O", "O", "O", "O", "O", "O", "O", "O", "O", "O", "O", "Al", "Al", "Al", "Al", "Al", "Al", "Al", "Al", "Ga", "Ga", "Ga", "Ga", "Ga", "Ga", "Ga", "Ga", "Ga", "Ga", "Ga", "Ga", "O", "O", "O", "O", "O", "O", "O", "O", "O", "O", "O", "O", "O", "O", "O", "O", "O", "O", "O", "O", "O", "O", "O", "O", "O", "O", "O", "O", "O", "O", "Ga", "Ga", "Ga", "Ga", "Ga", "Ga", "Ga", "Ga", "Ga", "Ga", "Ga", "Ga", "Ga", "Ga", "Ga", "Ga", "Ga", "Ga", "Ga", "Ga"], "cell": [[12.031, 0.0, 0.0], [0.0, 2.974, 0.0], [5.067108, 0.0, 28.238998]], "positions": [[1.823881, 0.0, 0.667111], [12.468048, 0.0, 6.255457], [11.052705, 0.0, 11.837959], [7.819322, 1.487, 0.650753], [6.393751, 1.487, 6.219109], [4.992848, 1.487, 11.808575], [5.650353, 0.0, 1.415462], [4.236546, 0.0, 7.005055], [2.840006, 0.0, 12.607646], [11.690047, 1.487, 1.444085], [10.300074, 1.487, 7.035533], [8.881556, 1.487, 12.61907], [9.300627, 0.0, 2.404959], [7.891291, 0.0, 7.984169], [6.496889, 0.0, 13.584906], [3.296357, 1.487, 2.449091], [1.897584, 1.487, 8.029961], [12.525152, 1.487, 13.591438], [1.333418, 0.0, 3.126348], [11.965655, 0.0, 8.710583], [7.279986, 1.487, 3.097358], [5.875413, 1.487, 8.67518], [4.950779, 0.0, 4.123802], [3.548289, 0.0, 9.709787], [11.049512, 1.487, 4.15875], [9.644956, 1.487, 9.734702], [8.772342, 0.0, 4.98082], [7.364032, 0.0, 10.560689], [2.783936, 1.487, 4.915155], [13.417837, 1.487, 10.498155], [7.476462, 0.0, 1.75641], [6.063563, 0.0, 7.329696], [4.669177, 0.0, 12.927095], [1.488893, 1.487, 1.777476], [12.12767, 1.487, 7.368914], [10.707469, 1.487, 12.951957], [3.13384, 0.0, 3.795723], [1.735944, 0.0, 9.378151], [9.156832, 1.487, 3.811242], [7.747913, 1.487, 9.392459], [10.665827, 0.0, 1.132166], [9.273713, 0.0, 6.738985], [7.861842, 0.0, 12.320866], [4.622886, 1.487, 1.13235], [3.215156, 1.487, 6.698773], [13.857296, 1.487, 12.279257], [12.068066, 0.0, 4.471223], [10.664166, 0.0, 10.052461], [5.977089, 1.487, 4.437217], [4.576803, 1.487, 10.022272], [9.708832, 0.0, 17.442774], [8.329681, 0.0, 23.163692], [3.697043, 1.487, 17.443391], [14.345181, 1.487, 23.163692], [13.436203, 0.0, 18.242774], [12.055852, 0.0, 23.954126], [7.420703, 1.487, 18.242774], [6.038933, 1.487, 23.954458], [5.158044, 0.0, 19.318369], [15.807181, 0.0, 25.03403], [11.173544, 1.487, 19.318369], [9.787815, 1.487, 25.030821], [10.512837, 0.0, 14.282273], [9.123842, 0.0, 20.011783], [7.741949, 0.0, 25.732761], [4.491148, 1.487, 14.268947], [15.139342, 1.487, 20.011783], [13.762094, 1.487, 25.735712], [14.259237, 0.0, 15.376604], [12.876684, 0.0, 21.087377], [11.492201, 0.0, 26.778498], [8.235842, 1.487, 15.369179], [6.861184, 1.487, 21.087377], [5.487017, 1.487, 26.795886], [5.944509, 0.0, 16.166373], [4.569648, 0.0, 21.882408], [15.239682, 0.0, 27.60723], [11.966509, 1.487, 16.168136], [10.585148, 1.487, 21.882408], [9.20271, 1.487, 27.602702], [15.312061, 0.0, 18.619592], [13.930302, 0.0, 24.33861], [9.296561, 1.487, 18.619592], [7.912942, 1.487, 24.337416], [12.384159, 0.0, 15.001002], [11.000825, 0.0, 20.71056], [9.616919, 0.0, 26.4244], [6.353974, 1.487, 14.996696], [4.985325, 1.487, 20.71056], [15.641321, 1.487, 26.427162], [6.407909, 0.0, 17.942985], [5.025604, 0.0, 23.657314], [12.42515, 1.487, 17.943905], [11.041104, 1.487, 23.657314], [9.261337, 0.0, 15.665065], [7.873725, 0.0, 21.388785], [6.496182, 0.0, 27.117226], [3.251494, 1.487, 15.663182], [13.889225, 1.487, 21.388785], [12.498676, 1.487, 27.104154]]}}, "run_times": ["r²SCAN relaxation of a strained layer in the DFT code, 2 runs (20 atoms): 19 to 44 s each on 16 vCPUs (AMD EPYC).", "r²SCAN bands and permittivity of a strained layer in the DFT code, 2 runs (20 atoms): 94 to 173 s each on 16 vCPUs (AMD EPYC).", "r²SCAN, HSE06, dielectric-dependent hybrid and spin–orbit levels of a strained layer in the DFT code, 2 runs (20 atoms): 106 to 166 s each on 16 vCPUs (AMD EPYC).", "r²SCAN relaxation of the superlattice (100 atoms): 107 s on 16 vCPUs (AMD EPYC)."]}